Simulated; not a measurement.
{"formula": "Cs2Rb2ZnAs2", "space_group": "R-3m", "property": "spin–orbit splittings at the band edges", "method": {"name": "r²SCAN with spin–orbit coupling", "program": "dft", "known_error": "In our tests on 11 semiconductors with no atom heavier than tellurium, r²SCAN's split-off energies were typically 5% under the measured ones (in Carrier and Wei, arXiv:cond-mat/0403409), while its gaps are usually too narrow, and its spin splittings have had only one test against measurement (Sakano et al., arXiv:1205.3005)."}, "notes": ["The bands, and so the gap, were made self-consistent with spin–orbit coupling, with no atom moved.", "The crystal has an inversion, which with time reversal keeps every level twofold, so no band's spins are split.", "Coordinates of k are in the reciprocal axes of the conventional cell."], "caution": "The crystal's structure or ground state is in some doubt; see the notes after the results.", "values": {"r²SCAN_gap_without_the_coupling_eV": 0.99, "r²SCAN_gap_with_the_coupling_eV": 0.99, "valence_top_at": "zone-boundary point k = (0.5, 0, 0.5)", "conduction_bottom_at": "Γ", "valence_spin_splitting_meV": 0, "valence_spin_splitting_coefficient_α_eV_Å": 0, "conduction_spin_splitting_meV": 0, "conduction_spin_splitting_coefficient_α_eV_Å": 0}, "structure": {"cell": {"a": 5.998, "c": 28.528}, "sites": [["Cs", "6c", 0, 0, 0.207], ["Rb", "6c", 0, 0, 0.3761], ["Zn", "3a", 0, 0, 0], ["As", "6c", 0, 0, 0.08]], "relaxed_in": "r²SCAN+rVV10", "starting_structure": "a calculated one from the Open Quantum Materials Database"}, "ground_state": {"method": "r²SCAN+rVV10", "program": "dft", "energy_above_hull_meV_per_atom": 2, "magnetic_order": "none"}, "notes_on_the_results": {"notes": ["Without the coupling, neither edge is a threefold level that lies clear of the other bands, so no split-off energy is given.", "The remaining notes are on the crystal's structure and ground state.", "At its size, the gap in r²SCAN+rVV10 is typically 20 to 40% too narrow, by our tests, and can be under half the real one."]}, "run_times": {"this_property": ["r²SCAN single point, 2 runs (7 atoms): 7 s (32 k-points) and 13 s (196 k-points) on 4 vCPUs (Intel Xeon).", "r²SCAN single point with band energies, 2 runs (7 atoms, 32 k-points): 11 s (bands at 19 k-points) and 15 s (bands at 40 k-points) on 4 vCPUs (Intel Xeon).", "r²SCAN+SOC single point with band energies (7 atoms, 32 k-points, with a search for the band edges over many further k-points): 14 s on 16 vCPUs (Intel Xeon).", "Together these used 6.8 vCPU-minutes."]}}